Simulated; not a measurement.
{"formula": "NaPb2CrCl8", "space_group": "P2/m", "property": "refractive index and optical absorption", "method": {"name": "r²SCAN+U+rVV10 by independent particles, moved to HSE06's gap, without excitons, local fields, phonons or spin–orbit coupling", "program": "dft", "known_error": "We have no test on magnets, and in our tests on 54 other crystals with direct gaps over 1.2 eV, it missed the refractive index measured below the gap by 3% on average."}, "notes": ["In a magnet one shift for all transitions is crude, and those within an ion's own shell, which colour many such crystals, are missing. If p, d or f levels of Pb form a band edge, spin–orbit coupling mixes them, which can brighten a weak or forbidden transition, though not one that parity forbids, and can shrink the spread between polarisations.", "The onsets share the error of HSE06's gap. In our tests on 44 magnetic insulators of 3d metals, HSE06 missed the measured gap, mostly an edge of absorption, by 0.7 eV on average, and was usually too wide.", "The remaining notes are on the crystal's structure and ground state.", "In our tests on five chlorides and bromides, the gap in r²SCAN with a U was up to 1.5 eV too narrow.", "r²SCAN+U+rVV10 can choose the wrong magnetic order, or give one to a crystal that really has none."], "structure": {"cell": {"a": 6.161, "b": 8.044, "c": 6.487, "beta": 91.02}, "sites": [["Na", "1a", 0, 0, 0], ["Pb", "2l", 0.5, 0.2594, 0.5], ["Cr", "1b", 0, 0.5, 0], ["Cl", "2m", 0.2583, 0, 0.657], ["Cl", "2n", 0.1975, 0.5, 0.6925], ["Cl", "4o", 0.2278, 0.2856, 0.1321]], "relaxed_in": "r²SCAN+U+rVV10 (U = 1 eV on Cr)", "starting_structure": "a calculated one from the Alexandria database"}, "values": {"refractive_index_at_long_wavelengths": 1.98, "electronic_permittivity": 3.91, "refractive_index_at_589_nm": 2.06, "refractive_index_at_589_nm_by_polarisation": {"along b": 2.04, "at 41° from a": 2.06, "at 40° from c": 2.06}, "birefringence_at_long_wavelengths": 0.009, "birefringence_at_589_nm": 0.022, "abbe_number": 15, "onset_of_direct_absorption_at_1_per_μm_eV": 3.21, "onset_above_band_gap_eV": 0.23, "onset_of_direct_absorption_at_10_per_μm_eV": 3.39, "direct_absorption_at_589_nm_per_μm": 0, "efficiency_of_an_ideal_solar_cell_0.5_μm_thick_by_direct_absorption_percent": 2.9}, "ground_state": {"method": "r²SCAN+U+rVV10", "program": "dft", "energy_above_hull_meV_per_atom": 75, "magnetic_order": "antiferromagnetic"}, "notes_on_the_results": {"notes": ["Every transition is moved up by 0.82 eV, which makes the least direct gap 2.98 eV, as in HSE06. That is also its band gap.", "The transition across r²SCAN+U+rVV10's least direct gap is forbidden or nearly so: its Kane energy 2|p|²/m is under 0.01 eV. The first transition at that point whose mean Kane energy is 1 eV or more lies 2.00 eV higher.", "Some polarisation reaches 1 per μm at 3.16 eV, and at 3.25 eV all of them do, a spread of 0.09 eV. The first polarisation lies at 14° from c and the last at 10° from a, 65° apart.", "Up to 10 eV, the mean ε₂, smoothed by 0.1 eV, has peaks of 1.3 at 3.5 eV, 2.7 at 4.8 eV, 5.3 at 6.3 eV and 5.6 at 7.0 eV.", "Sunlight (AM1.5G) offers 2.0 mA/cm² above the band gap of 2.98 eV, of which a film 500 nm thick on a mirror, with no reflection at its front, absorbs 1.2. With only the radiative loss of a perfect absorber with that gap, a film's efficiency would be 2.9%."]}, "run_times": {"this_property": ["HSE06 single point with band energies (24 atoms, 18 k-points, bands at 6 k-points, spin-polarised): 67 s on 32 vCPUs (Intel Xeon).", "r²SCAN+U+rVV10 single point with independent-particle optics (24 atoms, 64 k-points, 32-point k-mesh for the optics, 232 bands, k·p interpolation between the k-points, spin-polarised): 2.9 min on 16 vCPUs (Intel Xeon).", "r²SCAN+U+rVV10 single point with independent-particle optics (24 atoms, 64 k-points, 1 k-point for the optics, 53 empty bands, spin-polarised): 1.9 min on 16 vCPUs (Intel Xeon).", "Together these used 1.9 vCPU-hours."]}}